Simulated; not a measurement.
{"formula": "Zn2TeSe", "space_group": "I-42d", "property": "point defect", "of": {"defect": "Te on Se's site"}, "method": {"name": "r²SCAN+rVV10 supercell at one k-point, searched from several starting structures in PBEsol, corrected for its size, and set against HSE06's band edges", "program": "VASP 6.6.1, with our DFT code for the band edges and the permittivity, and pydefect 0.10.1 for the correction", "known_error": "This sort of defect wasn't checked systematically, but donors' levels deeper than 0.1 eV were 0.4 eV from measured ones on average, and anion vacancies' 0.6 eV; formation energies were 0.5 eV off for Schottky and Frenkel pairs, nearly all in halides, and a like calculation of neutral oxygen vacancies was 0.8 eV off."}, "notes": ["Charges from +2 to −2 were calculated, in a supercell of 48 atoms whose images lie 11.0 Å apart. There, at one mean-value k-point, away from Γ, VASP relaxed twelve defect structures with PBEsol, and then, with r²SCAN+rVV10, the best at each charge that the defect held. A relaxation stops, often at its first step in the second functional, once it is predicted to gain under 4 meV more in the first or 8 meV in the second, and that gain is counted. One that runs out of steps may have up to 50 meV left. The size correction (after Kumagai and Oba) uses a static permittivity of 10.0.", "An electron that might trap itself beside it wasn't sought. Only the nearest neighbours are listed, so longer bonds may be left out.", "The remaining notes are on the crystal's structure and ground state.", "The gap in r²SCAN+rVV10 is typically 20 to 30% too narrow, by our tests.", "With spin–orbit coupling a gap in r²SCAN+rVV10 is usually too narrow, so it needn't be nearer the real one than the gap without."], "values": {"host_band_gap_eV": 2.28, "stable_charges": [0], "transition_levels": [], "formation_energy_with_fermi_level_at_valence_band_top_eV": {"0": 0.08}, "formation_energy_with_fermi_level_in_mid_gap_eV": 0.08, "growth_for_these_energies": {"favours_the_defect": "most", "chemical_potentials_from_elements_at_0_K_eV": {"Te": 0.0, "Se": -0.59}, "in_equilibrium_with": ["the phases into which the crystal would decompose, in its place", "solid ZnSe from the Materials Project", "solid ZnTe from the Materials Project"]}}, "structure": {"cell": {"a": 5.861, "c": 11.712}, "sites": [["Zn", "8d", 0.274, 0.25, 0.125], ["Te", "4a", 0, 0, 0], ["Se", "4b", 0, 0, 0.5]], "relaxed_in": "r²SCAN+rVV10", "starting_structure": "a calculated one from the Alexandria database"}, "ground_state": {"method": "r²SCAN+rVV10", "program": "our DFT code", "energy_above_hull_meV_per_atom": 14, "magnetic_order": "none"}, "notes_on_the_results": {"notes": ["Aligned by the mean electrostatic potential, HSE06's valence-band top lies 0.28 eV below r²SCAN+rVV10's, and its conduction-band bottom 0.24 eV above r²SCAN+rVV10's, whose gap is 1.77 eV with the supercell's settings. These values leave out spin–orbit coupling, which narrows the ground state's gap by 0.19 eV. Unless it is said below, a deep level stays put while those edges move, so its depth changes by that edge's shift.", "The defect is neutral at every Fermi level, with no level in the gap.", "At a charge of 0, it has 4 Zn at 2.59 Å, where Se had 4 Zn at 2.46 Å.", "These energies put the crystal 14 meV per atom above its competing phases of other formulas, which is within the functional's error, so it is taken as level with them, which narrows the chemical potentials' range or fixes them.", "The remaining notes are on the crystal's structure and ground state.", "An estimate puts this formula's other structure higher. It rests on a stored DFT result in our DFT code's r²SCAN, shifted by a fit to the scale of our DFT code's r²SCAN+rVV10. Only the shift depends on a structure that a learned potential relaxed."]}, "run_times": {"this_property": ["Our DFT code, r²SCAN single point, 2 runs (8 atoms): 8 s (75 k-points) and 12 s (200 k-points) on 4 vCPUs (AMD EPYC).", "Our DFT code, r²SCAN single point with band energies, 3 runs (8 atoms): from 9 s (75 k-points, bands at 13 k-points) to 35 s (75 k-points, bands at 49 k-points) on 4 vCPUs, summing to 61 s.", "Our DFT code, HSE06 single point with band energies (8 atoms, 75 k-points, bands at 1 k-point): 37 s on 16 vCPUs (AMD EPYC).", "Our DFT code, r²SCAN DFPT Γ-point phonons, permittivity and Born charges with their ground state (8 atoms, 75 k-points, 7×7×7 k-mesh for the density and further k-points of its own for the field's response): 44 s on 16 vCPUs (AMD EPYC).", "pydefect, finite-size charge corrections, 10 runs: 2 to 4 s each on 4 vCPUs (Intel Xeon), summing to 30 s.", "Its runs, timed or not, include those on the perfect crystal, and any on an element, but not those behind its hull of competing phases."]}}